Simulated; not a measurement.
{"formula": "Y3Ni4Al2", "space_group": "C2/m", "property": "optical response and colour of a metal", "method": {"name": "r²SCAN", "program": "dft", "known_error": "In our tests on 21 metals, its reflectance near 633 nm missed the measured one by 4 percentage points in the median, but by 19 to 28 in copper, TiN and AuAl₂, and in an earlier test by 38 in VN."}, "notes": ["The spectrum is that of independent particles, without local fields or spin–orbit coupling. The free electrons' damping isn't calculated, but taken as 0.1 eV. The transitions between bands are smeared by 0.1 eV, and their lifetimes, which would smooth peaks and dips, are left out.", "A reflectance is a flat surface's at normal incidence, and the colour is that of its mirror reflection in daylight. They and ε are means over polarisations. The film is free-standing and has that mean ε, and the sunlight is AM1.5G. The sphere is far smaller than the wavelength, and a value for a range is a mean over photon energy.", "The lowest plasmon is taken as the first energy at which ε₁ rises through zero with an ε₂ under 2, or under 5 if that zero is sharp. The strongest peak of energy loss can lie far higher. Over 8 eV ε₁ often grazes zero, so the plasmon can be many eV wide, and another zero could have counted. Its energy hasn't been tested against measurement."], "values": {"unscreened_plasma_energy_of_free_electrons_eV": 3.67, "least_unscreened_plasma_energy_over_polarisations_eV": 2.69, "polarisation_of_plasmon_and_onset": "in the direction in which the crystal conducts best", "lowest_plasmon_eV": 13.91, "interband_onset_eV": null, "reflectance_percent": {"450 nm": 51, "550 nm": 56, "633 nm": 57, "650 nm": 57}, "permittivity_at_633_nm": {"ε1": -4.2, "ε2": 18}, "interband_ε2": {"0.5 eV": 88, "0.75 eV": 50, "1 eV": 30, "1.25 eV": 22, "1.5 eV": 20, "2 eV": 17, "3 eV": 10, "5 eV": 5.7}, "plasmonic_quality_−ε1/ε2_at_633_nm": 0.23, "colour_CIELAB": {"L*": 80, "a*": 0, "b*": 5, "C*": 5}, "sunlight_absorbed_by_an_opaque_piece_percent": 38, "daylight_through_a_10_nm_film_percent": 28, "width_of_hyperbolic_range_eV": 0.0, "absorption_of_a_small_sphere_in_water_um2_per_um3": {"400 to 700 nm": 20, "700 to 1350 nm": 5.9}, "mean_interband_ε2_from_800_to_2500_nm": 37}, "structure": {"cell": {"a": 9.772, "b": 4.085, "c": 8.15, "beta": 97.93}, "sites": [["Y", "2a", 0, 0, 0], ["Y", "4i", 0.3747, 0, 0.6187], ["Ni", "4i", 0.0845, 0, 0.6347], ["Ni", "4i", 0.2663, 0, 0.913], ["Al", "4i", 0.3221, 0, 0.213]], "relaxed_in": "r²SCAN", "starting_structure": "a calculated one from the Open Quantum Materials Database"}, "ground_state": {"method": "r²SCAN", "program": "dft", "energy_above_hull_meV_per_atom": 0, "magnetic_order": "none"}, "notes_on_the_results": {"notes": ["The free electrons' plasma energy is 3.67 eV (4.8 along b, 3.2 at 17° from c and 2.7 at 25° from a). The plasmon is given for light polarised in the direction in which the crystal conducts best. That polarisation's ε₁ first rises through zero at 4.59 eV, but with an ε₂ of 4.4 that is too damped to count as a plasmon. With such a loss a zero counts only if its width is under a fifth of its energy, and this one's width is 2.60 eV. The lowest zero that is sharp, or has little loss, is the plasmon at 13.91 eV.", "For light polarised in the direction in which the crystal conducts best, the ε₂ of the transitions between bands is already over 1 at 0.3 eV, the lowest energy that is looked at, so no onset is given. A clear window, in which it stays under 1 just above the plasmon, is looked for only where the plasmon lies under 5 eV.", "At 633 nm, depending on the polarisation, the reflectance runs from 55 to 60%, a contrast of 6 points by the unrounded values.", "The absorption of a small sphere of it in water has no strong, clear peak between 0.5 and 5 eV, but rises to 67 μm² per μm³ by 5 eV. The sphere's plasmon needs ε₁ near −3.5 and a small ε₂.", "From 4.60 eV to 5.44 eV, ε₁ is negative for one polarisation and positive for another, and that is the widest of several such stretches. But to count as hyperbolic it has to be larger in size than ε₂ in both, and no such range is 0.05 eV wide. Within that stretch it comes nearest at 4.90 eV, where ε is −1.5 + 5.9i at 6° from a and 1.3 + 4.9i along b."]}, "run_times": {"this_property": ["r²SCAN single point with independent-particle optics (9 atoms, 432 k-points, 216-point k-mesh for the optics, 140 bands, k·p interpolation between the k-points): 49 s on 16 vCPUs (AMD EPYC)."]}}